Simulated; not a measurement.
{"series": "Loss of a proton from M(I) with 1 × sulfate, at a net charge of −1", "what_changes": "the element M", "about": "These values are gathered from the members' own records, and the series may have further members that aren't given here. A pair of members is compared in the methods that have both. The methods disagree on it if two put it in opposite orders, each by more than any stated margin, and it's otherwise too close to tell if one is within that margin. Signs are counted likewise. A percentage is null where the mean size is within the margin. Agreement between methods doesn't show that they're right.", "quantities": [{"quantity": "pKa, with 12 outer waters", "methods_and_checks": ["Single points in def2-TZVPD and SMD water, with any CCSD(T) in a local approximation (DLPNO) and near its basis limit, on B3LYP-D4's structures and vibrations of the lowest forms that a learned potential proposed, at 25 °C. Any CCSD(T) has ωB97M-V's outer waters. All methods share their arrangements, which scatter by about 6 kJ/mol a solute, so small differences between members may be chance. Against 183 pKa values of complexes and oxoacids that were measured, or follow from measured constants, ωB97M-V's values with 12 outer waters were 1.6 powers of ten off on average (26% of their mean size), with a mean error of −0.3. The other methods' average misses were: PBE0-D3(BJ) 2.2, r²SCAN-D4 2.6, CCSD(T) 2.1 (on 81). Between like-charged cases that differ only in the ion or the ligand, the 1548 changes were off by 55% of their measured mean size, and 90% of the 1221 of a power of ten or more had the right sign. Within one oxidation state, the 563 changes were off by 80% of their measured mean size, and 85% of the 362 of a power of ten or more had the right sign. The check of ωB97M-V, whose marks were 2 powers of ten, 50% and 85%, was missed. "], "members": [{"member": "Cu", "note": "[Cu(SO₄)(H₂O)₂]⁻ ⇌ [Cu(SO₄)(OH)]²⁻ + H₂O + H⁺.", "ωB97M-V": 9.7, "PBE0-D3(BJ)": 9.1, "r²SCAN-D4": 7.4}, {"member": "Ag", "note": "[Ag(SO₄)(H₂O)₃]⁻ ⇌ [Ag(SO₄)(OH)]²⁻ + 2 H₂O + H⁺. Its record lists a doubt.", "ωB97M-V": 9.6, "PBE0-D3(BJ)": 8.0, "r²SCAN-D4": 5.7, "CCSD(T)": 7.6}, {"member": "Au", "note": "[Au(SO₄)(H₂O)]⁻ ⇌ [Au(SO₄)(OH)]²⁻ + H⁺.", "ωB97M-V": 9.8, "PBE0-D3(BJ)": 7.5, "r²SCAN-D4": 8.0, "CCSD(T)": 10.0}], "agreement": {"margin": 0.5, "all methods": {"on_each_member's_sign": {"agree": 3, "disagree": 0}, "on_each_pair's_order": {"agree": 0, "disagree": 1, "too_close_to_tell": 2}}, "PBE0-D3(BJ) against ωB97M-V": {"on_each_member's_sign": {"agree": 3, "disagree": 0}, "on_each_pair's_order": {"agree": 0, "disagree": 0, "too_close_to_tell": 3}, "mean_difference": -1.5, "mean_absolute_difference_as_percent_of_the_mean_size": 15.5, "mean_absolute_difference_in_changes_between_members_as_percent_of_their_mean_size": null}, "r²SCAN-D4 against ωB97M-V": {"on_each_member's_sign": {"agree": 3, "disagree": 0}, "on_each_pair's_order": {"agree": 0, "disagree": 0, "too_close_to_tell": 3}, "mean_difference": -2.67, "mean_absolute_difference_as_percent_of_the_mean_size": 27.5, "mean_absolute_difference_in_changes_between_members_as_percent_of_their_mean_size": null}, "CCSD(T) against ωB97M-V": {"on_each_member's_sign": {"agree": 2, "disagree": 0}, "on_each_pair's_order": {"agree": 0, "disagree": 0, "too_close_to_tell": 1}, "mean_difference": -0.9, "mean_absolute_difference_as_percent_of_the_mean_size": 11.3, "mean_absolute_difference_in_changes_between_members_as_percent_of_their_mean_size": null}}}, {"quantity": "pKa, with no outer waters", "methods_and_checks": ["Single points in def2-TZVPD and SMD water, with any CCSD(T) in a local approximation (DLPNO) and near its basis limit, on B3LYP-D4's structures and vibrations of the lowest forms that a learned potential proposed, at 25 °C. Each species' form was chosen by ωB97M-V, allowing for outer waters, and so needn't be its lowest without them, or in another method. Against 184 pKa values of complexes and oxoacids that were measured, or follow from measured constants, ωB97M-V's values with no outer waters were 3.7 powers of ten off on average (61% of their mean size), with a mean error of −1.6. The other methods' average misses were: PBE0-D3(BJ) 3.7, r²SCAN-D4 3.6, LC-ωPBE-D3(BJ) 3.8, CCSD(T) 4.3 (on 98). Between like-charged cases that differ only in the ion or the ligand, the 1583 changes were off by 91% of their measured mean size, and 87% of the 1256 of a power of ten or more had the right sign. Within one oxidation state, the 564 changes were off by 118% of their measured mean size, and 85% of the 363 of a power of ten or more had the right sign. The check of ωB97M-V, whose marks were 2 powers of ten, 50% and 85%, was missed. "], "members": [{"member": "Cu", "note": "[Cu(SO₄)(H₂O)₃]⁻ ⇌ [Cu(SO₄)(OH)]²⁻ + 2 H₂O + H⁺.", "ωB97M-V": 6.6, "PBE0-D3(BJ)": 9.0, "r²SCAN-D4": 7.7, "LC-ωPBE-D3(BJ)": 7.9, "CCSD(T)": 4.4}, {"member": "Ag", "note": "[Ag(SO₄)(H₂O)₃]⁻ ⇌ [Ag(SO₄)(OH)]²⁻ + 2 H₂O + H⁺. Its record lists a doubt.", "ωB97M-V": 11.0, "PBE0-D3(BJ)": 12.6, "r²SCAN-D4": 11.1, "LC-ωPBE-D3(BJ)": 12.3, "CCSD(T)": 10.6}, {"member": "Au", "note": "[Au(SO₄)(H₂O)]⁻ ⇌ [Au(SO₄)(OH)]²⁻ + H⁺.", "ωB97M-V": 4.1, "PBE0-D3(BJ)": 5.7, "r²SCAN-D4": 4.0, "LC-ωPBE-D3(BJ)": 6.6, "CCSD(T)": 6.0}], "agreement": {"margin": 0.5, "all methods": {"on_each_member's_sign": {"agree": 3, "disagree": 0}, "on_each_pair's_order": {"agree": 2, "disagree": 1}}, "PBE0-D3(BJ) against ωB97M-V": {"on_each_member's_sign": {"agree": 3, "disagree": 0}, "on_each_pair's_order": {"agree": 3, "disagree": 0}, "mean_difference": 1.87, "mean_absolute_difference_as_percent_of_the_mean_size": 25.8, "mean_absolute_difference_in_changes_between_members_as_percent_of_their_mean_size": 11.6}, "r²SCAN-D4 against ωB97M-V": {"on_each_member's_sign": {"agree": 3, "disagree": 0}, "on_each_pair's_order": {"agree": 3, "disagree": 0}, "mean_difference": 0.367, "mean_absolute_difference_as_percent_of_the_mean_size": 6.0, "mean_absolute_difference_in_changes_between_members_as_percent_of_their_mean_size": 17.4}, "LC-ωPBE-D3(BJ) against ωB97M-V": {"on_each_member's_sign": {"agree": 3, "disagree": 0}, "on_each_pair's_order": {"agree": 3, "disagree": 0}, "mean_difference": 1.7, "mean_absolute_difference_as_percent_of_the_mean_size": 23.5, "mean_absolute_difference_in_changes_between_members_as_percent_of_their_mean_size": 17.4}, "CCSD(T) against ωB97M-V": {"on_each_member's_sign": {"agree": 3, "disagree": 0}, "on_each_pair's_order": {"agree": 2, "disagree": 1}, "mean_difference": -0.233, "mean_absolute_difference_as_percent_of_the_mean_size": 20.7, "mean_absolute_difference_in_changes_between_members_as_percent_of_their_mean_size": 59.4}}}]}